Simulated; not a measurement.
{"formula": "Mg5Au4", "space_group": "P6_3/mcm", "property": "Bader charges", "method": {"name": "r²SCAN, with Bader's analysis of the density", "program": "our DFT code", "known_error": "In our tests on over 100 crystals, our DFT code's and VASP's mean charges of an element differed by 0.01 e in the median, and by about 0.3 e at most, in perchlorates, where our DFT code's match a calculation with all the electrons."}, "notes": ["Sites are numbered by element in the order of the structure's list, and are given only where an element's atoms differ by 0.05 e or more.", "A Bader charge is not an oxidation state: in a salt it's usually smaller, and in an alloy it also counts how the atoms share the space.", "Our own script averages the atoms' charges, and gives any maximum of the density on a bond between two like atoms of a non-metal or metalloid to those atoms.", "Electrons between the atoms, as in an electride, count as an atom's unless the density has a maximum there.", "The values leave out spin–orbit coupling."], "values": {"mean_charges_e": {"Mg": 1.58, "Au": -1.98}, "charges_of_unlike_sites_e": {"Mg1": 1.55, "Mg2": 1.61, "Au1": -1.18, "Au2": -2.24}, "mean_basin_volumes_Å3": {"Mg": 6.1, "Au": 33.4}}, "structure": {"cell": {"a": 8.15, "c": 5.699}, "sites": [["Mg", "4d", "1/3", "2/3", 0], ["Mg", "6g", 0.291, 0, 0.25], ["Au", "2b", 0, 0, 0], ["Au", "6g", 0.6205, 0, 0.25]], "relaxed_in": "r²SCAN", "starting_structure": "a calculated one from the Alexandria database"}, "ground_state": {"method": "r²SCAN", "program": "our DFT code", "energy_above_hull_meV_per_atom": 40, "magnetic_order": "none"}, "run_times": {"this_property": ["Our DFT code, r²SCAN single point with Bader charges (18 atoms, 324 k-points): 59 s on 4 vCPUs (Intel Xeon)."]}}